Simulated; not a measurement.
{"formula": "Rh12IrPt3", "space_group": "P4/mmm", "property": "optical response and colour of a metal", "method": {"name": "r²SCAN", "program": "dft", "known_error": "In our tests on 21 metals, its reflectance near 633 nm missed the measured one by 4 percentage points in the median, but by 19 to 28 in copper, TiN and AuAl₂, and in an earlier test by 38 in VN."}, "notes": ["The spectrum is that of independent particles, without local fields or spin–orbit coupling. The free electrons' damping isn't calculated, but taken as 0.1 eV. The transitions between bands are smeared by 0.1 eV, and their lifetimes, which would smooth peaks and dips, are left out.", "A reflectance is a flat surface's at normal incidence, and the colour is that of its mirror reflection in daylight. They and ε are means over polarisations. The film is free-standing and has that mean ε, and the sunlight is AM1.5G. The sphere is far smaller than the wavelength, and a value for a range is a mean over photon energy. The dip is the lowest clear local minimum from 390 to 750 nm, and its place is only rough.", "The lowest plasmon is taken as the first energy at which ε₁ rises through zero with an ε₂ under 2, or under 5 if that zero is sharp. The strongest peak of energy loss can lie far higher. Over 8 eV ε₁ often grazes zero, so the plasmon can be many eV wide, and another zero could have counted. Its energy hasn't been tested against measurement."], "values": {"unscreened_plasma_energy_of_free_electrons_eV": 7.63, "least_unscreened_plasma_energy_over_polarisations_eV": 6.97, "polarisation_of_plasmon_and_onset": "across c", "lowest_plasmon_eV": 8.81, "interband_onset_eV": null, "reflectance_percent": {"450 nm": 77, "550 nm": 81, "633 nm": 82, "650 nm": 82}, "permittivity_at_633_nm": {"ε1": -35, "ε2": 31}, "dip_in_reflectance": {"wavelength_nm": 400, "reflectance_percent": 74}, "interband_ε2": {"0.5 eV": 120, "0.75 eV": 72, "1 eV": 58, "1.25 eV": 50, "1.5 eV": 44, "2 eV": 29, "3 eV": 15, "5 eV": 3.8}, "plasmonic_quality_−ε1/ε2_at_633_nm": 1.1, "colour_CIELAB": {"L*": 92, "a*": 0, "b*": 3, "C*": 3}, "sunlight_absorbed_by_an_opaque_piece_percent": 17, "daylight_through_a_10_nm_film_percent": 11, "width_of_hyperbolic_range_eV": 0.0, "absorption_of_a_small_sphere_in_water_um2_per_um3": {"400 to 700 nm": 6.8, "700 to 1350 nm": 1.5}, "mean_interband_ε2_from_800_to_2500_nm": 63}, "structure": {"cell": {"a": 3.828, "c": 15.325}, "sites": [["Rh", "1a", 0, 0, 0], ["Rh", "1b", 0, 0, 0.5], ["Rh", "2g", 0, 0, 0.2488], ["Rh", "4i", 0, 0.5, 0.1223], ["Rh", "4i", 0, 0.5, 0.375], ["Ir", "1c", 0.5, 0.5, 0], ["Pt", "1d", 0.5, 0.5, 0.5], ["Pt", "2h", 0.5, 0.5, 0.2499]], "relaxed_in": "r²SCAN", "starting_structure": "a calculated one from the Alexandria database"}, "ground_state": {"method": "r²SCAN", "program": "dft", "energy_above_hull_meV_per_atom": 3, "magnetic_order": "none"}, "notes_on_the_results": {"notes": ["The free electrons' plasma energy is 7.63 eV (7.9 across c and 7.0 along c). The plasmon is given for light polarised across c, where the crystal conducts best. With the transitions between bands, the lowest plasmon lies at 8.81 eV, where that polarisation's ε₁ rises through zero and ε₂, with the free electrons' part, is 1.7.", "For light polarised across c, the ε₂ of the transitions between bands is already over 1 at 0.3 eV, the lowest energy that is looked at, so no onset is given. A clear window, in which it stays under 1 just above the plasmon, is looked for only where the plasmon lies under 5 eV.", "The absorption of a small sphere of it in water has no strong, clear peak between 0.5 and 5 eV, but rises to 95 μm² per μm³ by 5 eV. The sphere's plasmon needs ε₁ near −3.5 and a small ε₂."]}, "run_times": {"this_property": ["r²SCAN single point with independent-particle optics (16 atoms, 256 k-points, 128-point k-mesh for the optics, 294 bands, k·p interpolation between the k-points): 6.7 min on 4 vCPUs (Intel Xeon)."]}}